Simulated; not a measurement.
{"formula": "BaZnO2", "space_group": "Pna2_1", "property": "band gap under pressure", "method": {"name": "r²SCAN, from cells of slightly less and more volume with the shape and atoms relaxed, at 0 K", "program": "dft", "known_error": "In our tests of r²SCAN on nine mostly stiff crystals without moments, the gap's dE/d ln V was on average 1.0 eV from the measured one and its dE/dP 7 meV per GPa, though a soft crystal's error per GPa can be many times that."}, "notes": ["The remaining notes are on the crystal's structure and ground state.", "The gap in r²SCAN is typically 20 to 30% too narrow, by our tests."], "caution": "Some of these results are doubtful; see the notes after them.", "values": {"gap_slope_with_pressure_meV_per_GPa": 27.0, "gap_slope_with_log_volume_eV": -2.21, "least_direct_gap_slope_with_log_volume_eV": -1.75, "hydrostatic_bulk_modulus_GPa": 81.8}, "structure": {"cell": {"a": 6.34, "b": 7.34, "c": 5.863}, "sites": [["Ba", "4a", 0.1419, 0.1114, 0], ["Zn", "4a", 0.0762, 0.633, 0.0057], ["O", "4a", 0.0027, 0.4168, 0.8245], ["O", "4a", 0.1166, 0.1587, 0.4446]], "relaxed_in": "r²SCAN", "starting_structure": "a calculated one from the Alexandria database"}, "ground_state": {"method": "r²SCAN", "program": "dft", "energy_above_hull_meV_per_atom": 79, "band_gap_eV": 2.72, "magnetic_order": "none"}, "notes_on_the_results": {"notes": ["With 2% less and more volume (steps of 0.02 in ln V), and the shape and atoms relaxed, the pressure changes by +1.69 and −1.58 GPa, which is a bulk modulus of 81.8 GPa. Each 1% of volume changes a by 0.39%, b by 0.37% and c by 0.24%.", "The r²SCAN gap changes by +43 meV when squeezed and by −45 meV when stretched, so dE/d ln V is −2.21 eV and dE/dP is 27.0 meV per GPa.", "The least direct gap changes by +32 meV when squeezed and by −38 meV when stretched, so its dE/d ln V is −1.75 eV and its dE/dP is 21.4 meV per GPa.", "Its elastic constants didn't settle whether the structure is mechanically stable, and these results are for it with its symmetry kept.", "The remaining notes are on the crystal's structure and ground state.", "The crystal lies 79 meV per atom above another structure of this formula, a measured one (COD 1540010) in space group P3_121."]}, "run_times": {"this_property": ["r²SCAN relaxation in a fixed cell, 8 runs (16 atoms, 150 k-points): from 13 s (2 steps) to 23 s (4 steps) on 16 vCPUs (AMD EPYC), summing to 2.6 min.", "r²SCAN single point with band energies, 3 runs (16 atoms, 36 k-points, bands at 49 k-points): 9 to 12 s each on 16 vCPUs (AMD EPYC), summing to 32 s.", "Together these used 50 vCPU-minutes."]}}